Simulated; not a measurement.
{"step": "H in the O vacancy → the vacancy + H on a nearby anion, in a cell of charge +1", "site": "a vacancy of O", "place": "1.9 Å into the amorphous Hf₀.₅Zr₀.₅O₂ from interface 1, amorphous Hf₀.₅Zr₀.₅O₂ under amorphous SiO₂", "stack": "amorphous Hf₀.₅Zr₀.₅O₂ on amorphous SiO₂", "series": ["the step H in the O vacancy → the vacancy + H on a nearby anion, in a cell of charge +1, at the O vacancy of amorphous Hf₀.₅Zr₀.₅O₂ in a stack of amorphous Hf₀.₅Zr₀.₅O₂ on amorphous SiO₂, by its depth at interface 1, amorphous Hf₀.₅Zr₀.₅O₂ under amorphous SiO₂", "H in the O vacancy → the vacancy + H on a nearby anion, in a cell of charge +1, at the vacancy that O114 leaves in a stack of amorphous HfO₂ on amorphous SiO₂, and in stacks of the same bonding, by the share of Zr among Hf and Zr"], "model": "The clean cell has 225 atoms and is 11.0 × 11.0 Å in the plane. It repeats 12 Å of amorphous Hf₀.₅Zr₀.₅O₂ and 12 Å of amorphous SiO₂, with no vacuum. The periodic stack has 12 Å of amorphous Hf₀.₅Zr₀.₅O₂ and 12 Å of amorphous SiO₂, with two abrupt interfaces and no hydrogen. Both glasses were melted and quenched together, with walls to keep their cations from mixing, on the learned potential NEP89, and then annealed on the learned potential PET-MAD, while a restraint kept the layers from polarising along the normal. This one was chosen from 12 that r²SCAN relaxed, by their energies, gaps, built-in fields and odd coordinations. It was made with Hf, of which Zr then replaced half. r²SCAN aged it by keeping whichever of 483 local disturbances lowered it, and relaxed its atoms and its period at a fixed area. It is one model of many possible local structures.", "method": "Plane-wave PAW DFT in our DFT code, with waves that fade out about a cutoff of 510 eV and end at 561, the one k-point (¼, ¼, ¼) and 0.01 eV of Gaussian smearing. A model of springs sketched routes for this step, with its possible partners and the sides from which they meet. A learned potential followed those, and proposed 4 routes. The meta-GGA r²SCAN took a single point at each one's top, and relaxed the ends of the lowest 3, with all atoms free in a fixed lattice. It ran a climbing-image nudged elastic band of five inner images on 1 of them. The screened hybrid HSE06 then relaxed that route's ends and band again. The values in the double range-separated hybrid HISS are single points on HSE06's structures. A charge's periodic images are removed by this study's own solution of Komsa and Pasquarello's model for layered dielectrics. A band edge is the bulk's in the same functional, lined up by the potential in its layer. Every functional's start, top and end were solved with a search for lower electronic states. This is one step at one site of one model, and another mechanism can be lower. The energies have no vibrations, tunnelling or temperature.", "known_errors": "Against 10 measured activation energies of H₂'s reaction with dangling bonds and of the H's loss, with zero-point terms, HSE06 was 0.35 eV off on average (16% of their size). That missed our marks, but beat predicting no change between like cases. The others' mean misses were: HISS 0.36 eV (17%), r²SCAN 0.39 eV (18%). At the Si and Ge of a channel, its barriers counted from H₂ in the gas were on average 0.33 eV too low (21%), and its energies to free an H atom 0.48 eV too high (18%). Some of the measured barriers count from H₂ dissolved in the oxide, which could move that first error by 0.1 eV (6%) either way. Those are all in Si, SiGe, SiC or SiO₂, and no other material's, passivant's or step's energy was checked. In 162 cases drawn at random, a wider search from another seed found a top over 0.1 eV lower in r²SCAN for 11, by up to 1.05 eV (65% of its barrier). In 124 cases, VASP's r²SCAN barrier on the same structures differed by 0.01 eV on average (0.9%).", "notes": ["In r²SCAN another route's end, with the products placed otherwise, lies 0.22 eV under this one's, so the barrier from there is that much higher."], "conventions": "The reaction energy is the end's less the start's. Each is this route's own local minimum, with the reactants or the products side by side, and their lowest form can lie well under it. Atoms keep their numbers in the clean stack, but for added ones and the site's own H, which follow those, and z runs across the layers. Each near atom is given in one periodic image, so a bond may cross the cell's edge. An IAO charge is an atom's charge in our DFT code's intrinsic atomic orbitals. This thin cell's gap is wider than the bulk's, so it can hold a carrier on atoms that it would leave in a thick layer.", "bonds_in_HSE06": {"broken": ["Zr3–H226", "Zr9–O100", "Hf14–O50", "Zr25–H226", "Hf40–H226"], "formed": ["Zr9–O204", "Zr11–O69", "Hf20–O50", "O162–H226"]}, "barrier_eV": {"HSE06": 2.82, "HISS": 3.05, "r²SCAN": 2.83}, "reverse_barrier_eV": {"HSE06": 0.45, "HISS": 0.58, "r²SCAN": 0.35}, "reaction_energy_eV": {"HSE06": 2.36, "HISS": 2.47, "r²SCAN": 2.48}, "agreement_of_the_functionals": {"spread_of_the_barrier": "0.23 eV, or 8% of HSE06's barrier", "all_give_the_reaction_energy_one_sign": true}, "paths": {"HSE06": {"distance_along_it_angstrom": [0.0, 0.97, 2.16, 2.84, 3.59, 4.31, 5.04], "uncorrected_energy_eV": [0.0, 0.36, 2.8, 2.51, 2.4, 2.34, 2.34], "lengths_angstrom": {"Zr3–H226": [2.26, 2.44, 2.92, 3.11, 3.17, 3.27, 3.29], "Zr9–O100": [2.67, 2.78, 2.79, 2.82, 2.88, 2.98, 3.03], "Zr9–O204": [2.98, 2.87, 2.87, 2.84, 2.78, 2.69, 2.64], "Zr11–O69": [3.15, 3.09, 3.07, 3.0, 2.92, 2.83, 2.71], "Hf14–O50": [2.26, 2.27, 2.31, 2.48, 2.71, 2.9, 2.95], "Hf20–O50": [3.01, 2.84, 2.76, 2.56, 2.36, 2.27, 2.26], "Zr25–H226": [2.15, 2.52, 3.56, 3.94, 4.25, 4.5, 4.48], "Hf36–H226": [3.4, 2.96, 2.71, 2.74, 2.77, 2.82, 2.81], "Hf40–H226": [2.17, 2.1, 2.42, 2.88, 3.44, 3.78, 3.79], "O162–H226": [3.04, 2.54, 1.23, 0.98, 0.98, 0.98, 0.98]}}, "r²SCAN": {"distance_along_it_angstrom": [0.0, 0.77, 1.44, 2.32, 3.34, 3.95, 4.72], "uncorrected_energy_eV": [0.0, 0.11, 0.89, 2.82, 2.56, 2.47, 2.45], "lengths_angstrom": {"Zr3–H226": [2.24, 2.33, 2.57, 2.93, 3.12, 3.23, 3.29], "Zr9–O100": [2.62, 2.71, 2.72, 2.73, 2.79, 2.84, 2.95], "Zr9–O204": [2.99, 2.9, 2.89, 2.89, 2.82, 2.77, 2.69], "Zr11–O69": [3.13, 3.07, 3.04, 3.03, 2.91, 2.86, 2.72], "Hf14–O50": [2.25, 2.28, 2.29, 2.32, 2.62, 2.75, 2.91], "Hf20–O50": [3.0, 2.85, 2.77, 2.73, 2.42, 2.33, 2.28], "Zr25–H226": [2.15, 2.27, 2.85, 3.58, 4.09, 4.41, 4.5], "Hf36–H226": [3.41, 3.15, 2.78, 2.71, 2.75, 2.82, 2.82], "Hf40–H226": [2.17, 2.14, 2.11, 2.43, 3.18, 3.65, 3.78], "O162–H226": [3.03, 2.79, 2.21, 1.22, 0.98, 0.98, 0.99]}}}, "hydrogen's_vibrations_in_r²SCAN": {"moving_atoms_with_all_others_held": ["H226"], "harmonic_modes_per_cm": {"start": [763, 1091, 1227], "top": ["1168i", 953, 1127], "end": [639, 1116, 3272]}, "zero_point_energy_to_add_eV": {"barrier": {"H": -0.062, "D": -0.044}, "reverse_barrier": {"H": -0.183, "D": -0.129}, "reaction_energy": {"H": 0.121, "D": 0.085}}}, "rates": {"about": "Estimates as (kT/h) exp(−barrier/kT), with any zero-point term above, and with no entropy or tunnelling. They are for atoms that already lie as at that end, so the supply of a reactant isn't in them. A barrier under 0.15 eV has none, nor has a path with no top between its ends, or an end that is held or that lies over a dip. The isotope ratio is from the harmonic partition functions of the modes above. An error of 0.1 eV is a factor of 18 at 125 °C, and of 6 at 400 °C.", "forward at 125 °C": {"log10_per_second": {"HSE06": -22.0, "HISS": -24.9, "r²SCAN": -22.1}, "spread_in_decades": 2.9, "rate_over_that_with_D_for_every_moving_H": 1.8}, "forward at 400 °C": {"log10_per_second": {"HSE06": -7.5, "HISS": -9.2, "r²SCAN": -7.6}, "spread_in_decades": 1.7, "rate_over_that_with_D_for_every_moving_H": 1.6}, "reverse at 125 °C": {"log10_per_second": {"HSE06": 9.5, "HISS": 7.9, "r²SCAN": 10.8}, "spread_in_decades": 2.9, "rate_over_that_with_D_for_every_moving_H": 5.0}, "reverse at 400 °C": {"log10_per_second": {"HSE06": 11.1, "HISS": 10.2, "r²SCAN": 11.9}, "spread_in_decades": 1.7, "rate_over_that_with_D_for_every_moving_H": 2.7}}, "electrons_in_HSE06": {"gap of amorphous Hf₀.₅Zr₀.₅O₂, eV": 5.31, "start": {"iao_charges": {"H226": -0.35, "Hf36": 1.61, "Zr25": 1.49, "Hf40": 1.66, "Zr3": 1.57, "O162": -0.85}}, "top": {"iao_charges": {"H226": 0.1, "Hf36": 1.55, "Zr25": 1.37, "Hf40": 1.5, "Zr3": 1.46, "O162": -0.83}, "localised orbitals over the valence edge of amorphous Hf₀.₅Zr₀.₅O₂": [{"eV": 2.48, "spin": "both", "filling": 1.0, "largest_shares": {"H226": 0.31, "Hf40": 0.11, "Zr25": 0.11, "O162": 0.09}}, {"eV": 4.99, "spin": "both", "filling": 0.0, "largest_shares": {"Zr3": 0.17, "Zr25": 0.07, "H226": 0.06, "Hf40": 0.05}}]}, "end": {"iao_charges": {"H226": 0.4, "Hf36": 1.57, "Zr25": 1.2, "Hf40": 1.5, "Zr3": 1.39, "O162": -0.79}, "localised orbitals over the valence edge of amorphous Hf₀.₅Zr₀.₅O₂": [{"eV": 3.08, "spin": "both", "filling": 1.0, "largest_shares": {"Zr25": 0.27, "Hf40": 0.19, "Zr3": 0.17}}, {"eV": 5.27, "spin": "both", "filling": 0.0, "largest_shares": {"Zr3": 0.16, "Zr25": 0.1, "Zr1": 0.07, "Hf40": 0.04}}]}}, "ends_in_HSE06": {"start": [{"atom": "H226", "bonds_angstrom": {"Zr25": 2.146, "Hf40": 2.168, "Zr3": 2.258}, "bond_angles_degrees": [96.9, 112.2, 141.1]}, {"atom": "Hf36", "bonds_angstrom": {"O210": 1.95, "O44": 1.955, "O177": 2.079, "O179": 2.127, "O207": 2.201, "O88": 2.42}}, {"atom": "Zr25", "bonds_angstrom": {"O78": 1.98, "O64": 2.056, "O177": 2.108, "H226": 2.146, "O100": 2.213, "O198": 2.231, "O220": 2.235}}, {"atom": "Hf40", "bonds_angstrom": {"O46": 1.977, "O50": 1.998, "O222": 2.056, "H226": 2.168, "O198": 2.206, "O207": 2.423}}, {"atom": "Zr3", "bonds_angstrom": {"O78": 1.974, "O120": 2.025, "O80": 2.055, "O79": 2.073, "O109": 2.222, "H226": 2.258}}, {"atom": "O162", "bonds_angstrom": {"Si154": 1.622, "Hf24": 1.971}, "bond_angles_degrees": [135.3]}], "end": [{"atom": "H226", "bonds_angstrom": {"O162": 0.981}}, {"atom": "Hf36", "bonds_angstrom": {"O210": 1.973, "O44": 1.996, "O177": 2.056, "O179": 2.131, "O207": 2.138, "O88": 2.419}}, {"atom": "Zr25", "bonds_angstrom": {"O78": 1.978, "O64": 2.072, "O177": 2.156, "O100": 2.207, "O198": 2.335, "O220": 2.379}}, {"atom": "Hf40", "bonds_angstrom": {"O46": 2.01, "O50": 2.02, "O222": 2.034, "O198": 2.134, "O207": 2.618}}, {"atom": "Zr3", "bonds_angstrom": {"O78": 2.003, "O79": 2.062, "O80": 2.073, "O120": 2.09, "O109": 2.217}}, {"atom": "O162", "bonds_angstrom": {"H226": 0.981, "Si154": 1.693, "Hf24": 2.266}, "bond_angles_degrees": [107.6, 109.0, 135.8]}]}, "near_atoms_in_HSE06_angstrom": {"start": {"H226": [-0.35, 1.02, -1.31], "O162": [0.72, -0.64, 1.0], "Hf40": [0.65, 2.34, 0.08], "O222": [2.14, 1.06, -0.54], "O207": [-1.04, 1.52, 1.6], "Si154": [0.08, -1.2, 2.39], "O210": [-2.14, -1.5, -0.15], "Hf36": [-2.5, -0.05, 1.1], "Hf24": [2.4, -0.94, 0.02], "O80": [1.65, -1.29, -1.9], "Zr3": [0.09, -0.46, -2.96], "O44": [-1.49, -0.95, 2.51], "O177": [-2.96, 1.14, -0.55], "O79": [-0.75, -2.32, -2.57], "Zr25": [-2.03, 1.95, -2.25], "O197": [0.9, -0.46, 3.55], "O78": [-1.74, 0.23, -3.19], "O198": [-1.0, 3.41, -0.91], "O206": [0.33, -2.77, 2.47], "O191": [2.11, -3.01, -0.13], "O50": [1.52, 3.45, -1.34], "O109": [1.63, 1.04, -3.51], "Si136": [-1.61, 1.92, 3.1], "Hf20": [3.31, 1.22, -2.27], "O64": [-0.56, 2.79, -3.42], "O88": [-3.22, 1.39, 2.91], "O179": [-4.6, -0.33, 0.96], "Hf14": [-0.06, 4.61, -2.46], "O100": [-3.13, 3.87, -2.42], "O69": [3.8, 3.06, -3.09], "Zr9": [-2.96, 4.54, -5.0], "Zr11": [4.66, 3.59, -6.08], "O204": [-4.63, 3.91, -7.38]}, "top, those over 0.1 Å from the start": {"H226": [0.0, 0.0, 0.0], "O162": [0.63, -0.64, 0.85], "O207": [-1.02, 1.58, 1.68], "O210": [-2.23, -1.45, -0.12], "Hf36": [-2.49, 0.07, 1.07], "Hf24": [2.54, -0.96, -0.05], "Zr3": [0.08, -0.52, -2.87], "O177": [-3.09, 1.25, -0.51], "O79": [-0.81, -2.34, -2.49], "O197": [0.94, -0.45, 3.43], "O206": [0.36, -2.75, 2.38], "O50": [1.6, 3.32, -1.43]}, "end, those over 0.1 Å from the start": {"H226": [-0.15, -1.34, 0.26], "O162": [0.53, -1.04, 0.91], "Hf40": [0.71, 2.34, -0.05], "O222": [2.06, 0.86, -0.42], "O207": [-1.04, 1.4, 1.65], "Si154": [-0.07, -1.38, 2.46], "O210": [-2.03, -1.5, -0.18], "Hf24": [2.56, -1.04, -0.08], "O80": [1.58, -1.41, -1.89], "O44": [-1.62, -1.06, 2.52], "O177": [-3.06, 1.18, -0.51], "O79": [-0.85, -2.24, -2.6], "Zr25": [-1.93, 1.97, -2.17], "O197": [0.89, -0.54, 3.42], "O78": [-1.77, 0.32, -3.25], "O198": [-0.76, 3.59, -0.96], "O206": [0.18, -2.93, 2.64], "O50": [1.96, 3.07, -1.46], "Si136": [-1.63, 1.83, 3.12], "Hf20": [3.23, 1.35, -2.2], "Hf14": [-0.15, 4.75, -2.65], "O100": [-3.08, 3.85, -2.23], "O69": [3.94, 3.07, -3.3], "Zr9": [-3.0, 4.6, -5.16], "Zr11": [4.67, 3.55, -5.86], "O204": [-4.55, 3.94, -7.19]}}, "run_times": ["r²SCAN relaxation in our DFT code (225 atoms): 88 s on 16 vCPUs (AMD EPYC).", "r²SCAN single point with a search for lower states in our DFT code, 4 runs (225 atoms): 170 to 497 s each on 16 vCPUs (AMD EPYC).", "sketches of the reaction's routes from a model of springs: 5 s on 2 vCPUs (AMD EPYC).", "searches for saddles and their ends with a learned potential, and not DFT (225 atoms): 14 s on one shared H100.", "r²SCAN single point in our DFT code, 4 runs (225 atoms): 44 to 62 s each on 16 vCPUs (AMD EPYC).", "r²SCAN relaxation of a reaction's end in our DFT code, 6 runs (225 atoms): 174 to 417 s each on 16 vCPUs (AMD EPYC, AMD EPYC 9755, Intel Xeon, Intel Xeon 6975P-C).", "r²SCAN elastic band in our DFT code (225 atoms): 1,549 s on 16 vCPUs (AMD EPYC 9755).", "HSE06 relaxation in our DFT code (225 atoms): 561 s on 16 vCPUs (AMD EPYC).", "HSE06 single point with a search for lower states in our DFT code (225 atoms): 45 s on one H200.", "HSE06 relaxation of a reaction's end in our DFT code, 2 runs (225 atoms): 909 to 1,415 s each on 16 vCPUs (Intel Xeon, Intel Xeon 6975P-C).", "HSE06 elastic band in our DFT code (225 atoms): 3,260 s on 32 vCPUs (Intel Xeon).", "HSE06 single point with a search for lower states in our DFT code, 3 runs (225 atoms): 44 to 53 s each on one H100.", "HISS single point with a search for lower states in our DFT code, 3 runs (225 atoms): 60 to 74 s each on one H100.", "HISS single point with a search for lower states in our DFT code (225 atoms): 69 s on one H200.", "r²SCAN displacements of hydrogen in our DFT code, 3 runs (225 atoms): 274 to 507 s each on 16 vCPUs (Intel Xeon)."]}